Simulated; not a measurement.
{"formula": "EuBiW2O9", "space_group": "Pnma", "property": "a calculation that gave no result", "of": "the f ion's valence, multiplet and levels, and the gap that they leave", "method": {"name": "the Hubbard-I limit, starting from the crystal as relaxed in r²SCAN", "program": "Elk 10.2.4", "in_general": "All-electron PBEsol holds the f electrons in the core. Half an electron more or fewer gives the energy to gain or lose one. The free ion's multiplets are added, scaled to the lanthanides' measured spectra and ionisation energies (NIST). Mixing, crystal field and relaxation are left out. The loss energy is within 0.4 eV of EuO's and Ce₂O₃'s measured gaps, the gain energy 1 eV under Eu₂O₃'s (arXiv:1203.6771, cond-mat/0503667). Elk gives the crystal's levels, Quantum ESPRESSO 7.5 the free ion's level and orbital, and TRIQS its multiplets. Our own scripts integrate the orbital's repulsion, add these up and choose the valence."}, "notes": ["Its times may leave out other runs that it had begun."], "structure": {"cell": {"a": 32.385, "b": 5.664, "c": 3.994}, "sites": [["Eu", "4c", 0.1671, 0.25, 0.2326], ["Bi", "4c", 0.0274, 0.25, 0.8008], ["W", "4c", 0.2942, 0.25, 0.2965], ["W", "4c", 0.4217, 0.25, 0.7946], ["O", "4c", 0.2404, 0.25, 0.2243], ["O", "4c", 0.298, 0.25, 0.7424], ["O", "4c", 0.4275, 0.25, 0.2406], ["O", "8d", 0.0284, 0.5225, 0.234], ["O", "8d", 0.1117, 0.5036, 0.2334], ["O", "8d", 0.1784, 0.0243, 0.729]], "relaxed_in": "r²SCAN", "starting_structure": "a measured one from the Crystallography Open Database"}, "notes_on_the_results": {"notes": ["It stopped with an error."]}, "run_times": {"this_calculation": ["Elk, PBEsol all-electron ground state with f electrons in the core (52 atoms): 11 h on 16 vCPUs (AMD EPYC).", "Elk, PBEsol all-electron ground state with f electrons in the core, unfinished (52 atoms): 58 min on 32 vCPUs (AMD EPYC).", "Together these used 202 vCPU-hours."]}}